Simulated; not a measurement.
{"formula": "BiInTeS2", "space_group": "P2_1/m", "property": "point defect", "of": {"defect": "F on Te's site"}, "method": {"name": "r²SCAN+rVV10 supercell at one k-point, searched from several starting structures in PBEsol, corrected for its size, and set against HSE06's band edges", "program": "VASP 6.6.1, with our DFT code for the band edges and the permittivity, and pydefect 0.10.1 for the correction"}, "notes": ["Charges from +1 to −1 were calculated, in a supercell of 50 atoms whose images lie 11.0 Å apart. There, at one mean-value k-point, away from Γ, VASP relaxed eleven defect structures with PBEsol, and then, with r²SCAN+rVV10, the best at each charge that the defect held. A relaxation stops, often at its first step in the second functional, once it is predicted to gain under 4 meV more in the first or 8 meV in the second, and that gain is counted. One that runs out of steps may have up to 50 meV left. The size correction (after Kumagai and Oba) uses a static permittivity of 20 to 109 by axis.", "Only the nearest neighbours are listed, so longer bonds may be left out.", "The remaining notes are on the crystal's structure and ground state.", "With spin–orbit coupling a gap in r²SCAN+rVV10 is usually too narrow, so it needn't be nearer the real one than the gap without."], "caution": "Some of these results are doubtful; see the notes after them.", "values": {"host_band_gap_eV": 1.61, "stable_charges": [1, -1], "transition_levels": [{"charges": "+1/-1", "above_valence_band_eV": 1.19, "below_conduction_band_eV": 0.42}], "formation_energy_with_fermi_level_at_valence_band_top_eV": {"+1": -0.47, "-1": 1.9}, "formation_energy_with_fermi_level_in_mid_gap_eV": 0.33, "growth_for_these_energies": {"favours_the_defect": "most", "chemical_potentials_from_elements_at_0_K_eV": {"F": -3.55, "Te": -0.43}, "in_equilibrium_with": ["the phases into which the crystal would decompose, in its place", "solid In₂S₃ from the Materials Project", "solid Bi₂Te₂S from the Materials Project", "solid BiF₃ from the Materials Project", "solid Bi₄Te₃ from the Materials Project", "solid BiInS₃ (structure by analogy)"]}}, "structure": {"cell": {"a": 6.748, "b": 5.321, "c": 7.947, "beta": 96.66}, "sites": [["Bi", "2e", 0.2416, 0.25, 0.4084], ["In", "2e", 0.1172, 0.25, 0.8619], ["Te", "2e", 0.4946, 0.25, 0.7628], ["S", "2e", 0.9015, 0.25, 0.5711], ["S", "2e", 0.9453, 0.25, 0.1215]], "relaxed_in": "r²SCAN+rVV10", "starting_structure": "a calculated one from the Alexandria database"}, "ground_state": {"method": "r²SCAN+rVV10", "program": "our DFT code", "energy_above_hull_meV_per_atom": 110, "magnetic_order": "none"}, "notes_on_the_results": {"notes": ["Aligned by the mean electrostatic potential, HSE06's valence-band top lies 0.21 eV below r²SCAN+rVV10's, and its conduction-band bottom 0.12 eV above r²SCAN+rVV10's, whose gap is 1.28 eV with the supercell's settings. These values leave out spin–orbit coupling, which narrows the ground state's gap by 0.12 eV. Unless it is said below, a deep level stays put while those edges move, so its depth changes by that edge's shift.", "The level (+1/−1) takes more than one electron at once (negative U), and there the charge 0 lies 0.42 eV higher by a hydrogen-like estimate.", "At a charge of +1, it has 1 In at 2.11 Å and 1 Bi at 2.42 Å, where Te had 1 In at 2.75 Å, 1 Bi at 3.12 Å and 1 S at 3.29 Å (of which 1 S is now 4.02 Å away), and lies 1.1 Å off the site. At a charge of −1, it has 2 Bi at 2.35 to 2.42 Å, 1 In at 2.75 Å and 1 S at 3.17 Å, where Te had 1 In at 2.75 Å, 1 Bi at 3.12 Å and 1 S at 3.29 Å, and lies 1.6 Å off the site, and one In atom has moved 1.2 Å towards the defect's site.", "These energies put the crystal 110 meV per atom above its competing phases of other formulas, so it is taken as level with them, which narrows the chemical potentials' range or fixes them.", "F₂ is taken as no richer than at 1000 K and 1 bar, and all else is at 0 K. With the Fermi level less than 0.47 eV above the valence-band top its energy is below zero, so it would form until it had pushed the Fermi level back. No growth is in equilibrium with so unstable a crystal. Its own atoms' chemical potentials are on average 0.11 eV higher than those that are used, and one element's may be many times that, which would shift the formation energies, but not the levels.", "The remaining notes are on the crystal's structure and ground state.", "Spin–orbit coupling narrows the gap in r²SCAN+rVV10 little, if at all. In our tests on such compounds of Pb, Bi or Po, that gap was typically 20 to 30% narrower than HSE06's, which may itself be too wide."], "on_the_method": {"known_error": "Twenty donors' levels were 0.15 eV from measured ones on average, but the seven deeper than 0.1 eV were 0.4 off and the worst 1.4; formation energies were 0.5 eV off for Schottky and Frenkel pairs, nearly all in halides, and a like calculation of neutral oxygen vacancies was 0.8 eV off."}}, "run_times": {"this_property": ["Our DFT code, r²SCAN single point, 2 runs (10 atoms): 6 s (36 k-points) and 17 s (150 k-points) on 4 vCPUs (AMD EPYC).", "Our DFT code, r²SCAN single point with band energies (10 atoms, 36 k-points, bands at 97 k-points): 9 s on 16 vCPUs (AMD EPYC).", "Our DFT code, r²SCAN single point with band energies, 4 runs (10 atoms): from 9 s (36 k-points, bands at 10 k-points) to 22 s (36 k-points, bands at 67 k-points) on 4 vCPUs, summing to 55 s.", "Our DFT code, HSE06 single point with band energies (10 atoms, 75 k-points, bands at 9 k-points): 6.4 min on 16 vCPUs (AMD EPYC).", "Our DFT code, r²SCAN DFPT Γ-point phonons, permittivity and Born charges with their ground state (10 atoms, 60 k-points, 280-point k-mesh for the density and further k-points of its own for the field's response): 98 s on 16 vCPUs (AMD EPYC).", "Our DFT code, r²SCAN DFPT Γ-point phonons with their ground state (10 atoms, 210 k-points): 56 s on 16 vCPUs (AMD EPYC).", "pydefect, finite-size charge corrections, 10 runs: 2 to 4 s each on 4 vCPUs (AMD EPYC), summing to 26 s.", "Its runs, timed or not, include those on the perfect crystal, and any on an element, but not those behind its hull of competing phases."]}}